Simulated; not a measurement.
{"material": "amorphous Ti₈₃Al₁₇ oxide", "nominal_atomic_percent": {"Al": 5.83, "O": 65.69, "Ti": 28.47}, "how_its_cells_were_made": "The learned potential PET-MAD-S 1.6 cooled 6 melts of about 102 atoms (starting temperature 2900 to 3500 K) at 63 to 77 K/ps, with its pressure corrected to DFT's, to 45% of their starting temperature, and then to 300 K in a few ps. VASP, in r²SCAN+rVV10 without spin, then relaxed each glass's atoms and volume at 0 K. Springs kept the hot anions from pairing. So fast a quench leaves more disorder than a real glass has, and the composition may really crystallise or unmix.", "cell": "Number 3 of 6. One cell's values scatter about the glass's.", "atoms_in_the_cell": {"Al": 6, "O": 67, "Ti": 29}, "structure": {"method": "A learned potential's quench, last relaxed in r²SCAN+rVV10 by our DFT code.", "cubic_cell_side_angstrom": 10.338, "positions_angstrom": {"Al": [[3.57, 0.95, 6.06], [6.61, 7.13, 4.02], [0.33, 8.69, 7.99], [9.5, 3.81, 3.43], [7.09, 9.19, 9.8], [1.47, 1.13, 8.37]], "O": [[1.97, 5.66, 6.75], [9.89, 5.24, 2.46], [9.14, 2.34, 8.71], [4.26, 4.15, 5.57], [8.61, 4.46, 0.24], [6.64, 5.48, 9.52], [4.18, 9.67, 6.74], [3.98, 6.62, 1.27], [9.48, 1.07, 1.58], [3.99, 7.15, 5.92], [9.18, 6.76, 0.37], [3.97, 7.19, 8.66], [2.54, 1.45, 2.09], [0.97, 1.08, 10.23], [8.12, 6.91, 5.1], [9.56, 1.88, 5.97], [0.52, 7.35, 4.57], [10.27, 0.12, 8.16], [7.7, 6.78, 2.67], [3.41, 4.78, 9.93], [5.64, 5.6, 3.95], [4.64, 0.16, 4.55], [2.96, 1.93, 4.58], [9.4, 4.89, 4.78], [1.35, 3.47, 5.81], [1.08, 8.08, 9.47], [3.82, 1.78, 10.27], [7.61, 0.34, 3.71], [9.61, 4.78, 7.39], [1.86, 0.92, 6.59], [1.42, 9.42, 1.61], [6.5, 8.21, 8.27], [7.74, 0.27, 8.8], [2.72, 5.67, 3.89], [2.67, 8.59, 4.2], [0.82, 3.57, 0.92], [4.06, 3.71, 2.95], [6.77, 6.22, 6.85], [1.09, 5.42, 9.27], [9.01, 9.26, 10.28], [7.65, 2.04, 0.27], [6.29, 8.57, 5.19], [4.31, 10.22, 1.81], [9.83, 8.16, 2.55], [6.4, 7.77, 0.53], [5.6, 2.24, 4.42], [4.37, 2.08, 7.17], [7.01, 4.01, 5.17], [6.87, 10.25, 1.07], [7.99, 3.05, 2.95], [0.47, 2.67, 3.45], [0.53, 0.09, 4.2], [4.82, 4.53, 7.82], [3.42, 8.64, 0.17], [6.8, 1.53, 6.47], [5.1, 7.89, 3.18], [9.2, 7.82, 7.57], [6.27, 4.79, 1.72], [5.36, 10.04, 9.51], [5.78, 2.87, 9.43], [1.35, 6.57, 1.11], [8.08, 9.84, 6.23], [7.29, 3.76, 7.51], [5.77, 2.02, 2.02], [1.99, 2.9, 8.42], [1.59, 8.38, 6.83], [2.73, 10.29, 8.9]], "Ti": [[8.19, 5.03, 6.22], [3.83, 3.3, 9.02], [10.33, 8.18, 0.66], [8.45, 1.07, 7.24], [6.25, 3.74, 3.44], [2.08, 7.13, 5.69], [1.01, 4.39, 7.54], [7.61, 3.51, 9.36], [0.85, 2.01, 1.68], [4.22, 1.48, 3.1], [7.38, 5.96, 0.91], [2.83, 3.93, 4.7], [0.99, 8.94, 3.42], [2.57, 6.52, 10.05], [5.68, 3.24, 6.5], [5.56, 6.17, 8.25], [4.12, 9.1, 8.52], [2.73, 0.06, 0.57], [5.64, 1.35, 0.19], [7.7, 1.24, 2.11], [0.81, 1.67, 5.2], [9.4, 6.61, 3.65], [6.59, 0.25, 5.11], [4.18, 5.57, 2.79], [0.06, 5.23, 0.5], [7.65, 8.04, 6.79], [4.87, 8.36, 1.39], [9.25, 0.86, 9.94], [4.35, 8.58, 4.97]]}}, "density": {"method": "The volume that VASP's r²SCAN+rVV10 gave after the learned potential's quench.", "known_error": "It was 4% from the measured density (root mean square) in 45 oxide glasses and dense films.", "g_per_cm3": 3.94}, "thermal_conductivity": {"method": "Calculated by the harmonic theory of Allen and Feldman, in r²SCAN+rVV10 without spin, by our plane-wave PAW DFT code. That relaxed the cell's atoms again at its volume, to 0.003 eV/Å, and found its force constants by perturbation theory, at 500 eV and Γ. They were interpolated to 4×4×4 wavevectors, with the long-ranged forces of the Born charges. A mode's diffusivity sums its couplings to the others by the heat flux, and we gave that sum's delta function a Gaussian's standard deviation of 1.3 meV, which is four spacings of the lower half of the modes. The modes have Bose–Einstein statistics, and the structure is frozen at every temperature. Anharmonicity, the long free paths of sound waves, any electrons' heat and a film's interfaces are left out.", "known_error": "It usually reads low, and it failed its check on films. For about 55 bulk oxide glasses at room temperature, it gave a median 0.8 of the measured value, and 0.65 to 1.1 for eight in ten. About a quarter of those were measured as diffusivities, which we multiplied by our own heat capacities. For 19 oxide and nitride films the median was 0.8 too, but that range was 0.5 to 1.6, and it predicted the changes between one laboratory's films no better than assuming none. In–Zn and In–Ga–Zn oxides read 0.45 to 0.75, and no oxide of Hf or Zr could be checked. Other temperatures are nearly unchecked, and the cold values can be much lower still, as Si₃N₄'s was at 100 K.", "at_300_k_w_per_m_k": 1.32, "along_x_y_and_z_at_300_k_w_per_m_k": [1.32, 1.31, 1.34], "by_temperature_w_per_m_k": {"100 K": 0.542, "150 K": 0.834, "200 K": 1.05, "250 K": 1.21, "300 K": 1.32, "400 K": 1.47, "500 K": 1.55, "600 K": 1.6}}, "dielectric_response": {"method": "Perturbation theory in r²SCAN+rVV10 by our DFT code, on a shifted 2×2×2 mesh, with the ions' part from the harmonic modes at Γ. One soft mode can dominate that part in a cell.", "known_error": "These weren't themselves checked against measurements. In 356 oxide cells both constants were a median 2% above those of a method in VASP, whose static constant erred by about 25% against measured oxides. That one was 1.6 to 1.8 times too high for five of nine films with much La or Zr, and only 0.4 to 0.6 of the four highest measured constants, those of Nb₂O₅, SrTa₂O₆, LaLuO₃ and a bismuth borate.", "electronic_dielectric_constant": 5.41, "static_dielectric_constant": 25.5, "mean_born_charges_e": {"Al": 3.28, "O": -2.55, "Ti": 5.21}}, "run_times": ["r²SCAN+rVV10 relaxation, perturbation theory with a field and Allen–Feldman sums in our DFT code (102 atoms): 467 s on 16 vCPUs (AMD EPYC)."]}